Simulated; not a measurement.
{"formula": "CsCeTeCl2", "space_group": "Cmcm", "property": "effective masses", "method": {"name": "r²SCAN+rVV10 without spin–orbit coupling or phonons, as the bare bands' conductivity masses, averaged over each edge's carriers at 300 K", "program": "The DFT code and BoltzTraP2 26.3.1", "known_error": "We have no test on magnets or on bands as narrow as its holes', whose masses depend strongly on the functional, and whose real carriers often hop as small polarons."}, "notes": ["A carrier's mass is the harmonic mean over directions.", "The distance to the next band is the least at one k-point, among the states within 0.1 eV of the edge.", "Spin–orbit coupling on its heavy atoms can change the masses markedly.", "The moments are held in their order, which a real crystal may have lost at 300 K. Another order, even of nearly the same energy, can halve or double a heavy mass.", "Values are capped at 50 mₑ. A heavier mass is only rough, and the interpolation's noise can make it far too light.", "The remaining notes are on the crystal's structure and ground state.", "r²SCAN leaves the 4f electron of trivalent Ce at the Fermi level, which can make an insulator a metal. A partly filled 4f shell has several states in r²SCAN, and a calculation can end in one that is up to 0.1 eV per atom above the lowest.", "Beside the open 4f shell of trivalent Ce, Eu or Yb, the gap in r²SCAN+rVV10 usually opens at the 4f levels, and was 4 to 8 times too narrow in our tests on five oxides.", "r²SCAN+rVV10 can choose the wrong magnetic order, or give one to a crystal that really has none."], "caution": "Some of these results are doubtful; see the notes after them.", "values": {"electron_mass_mₑ": 0.6, "electron_masses_by_direction_mₑ": {"along a": 0.39, "along c": 0.4, "along b": "over 50"}, "electron_density_of_states_mass_mₑ": 1.5, "effective_density_of_conduction_states_at_300_K_per_cm3": 4.4e+19, "distance_to_the_next_conduction_band_of_its_spin_eV": 0.43, "hole_mass_mₑ": "over 50", "hole_masses_by_direction_mₑ": {"along c": "over 50", "along a": "over 50", "along b": "over 50"}, "hole_density_of_states_mass_mₑ": 25, "effective_density_of_valence_states_at_300_K_per_cm3": 3.1e+21, "distance_to_the_next_valence_band_of_its_spin_eV": 0.0}, "structure": {"cell": {"a": 4.568, "b": 18.215, "c": 9.151}, "sites": [["Cs", "4c", 0, 0.2815, 0.25], ["Ce", "4a", 0, 0, 0], ["Te", "4c", 0, 0.5041, 0.25], ["Cl", "8f", 0, 0.149, 0.5109]], "relaxed_in": "r²SCAN+rVV10", "starting_structure": "a calculated one from the Alexandria database"}, "ground_state": {"method": "r²SCAN+rVV10", "program": "dft", "energy_above_hull_meV_per_atom": 67, "magnetic_order": "antiferromagnetic"}, "notes_on_the_results": {"notes": ["Electrons: 0.39 mₑ along a, 0.40 along c and over 39000 along b, with a harmonic mean of 0.60. Their density-of-states mass, with all bands and valleys, is 1.46 mₑ. At the edge's own wavevector, the next band of its spin lies 0.54 eV higher. Among the states within 0.1 eV of the edge, that vertical distance falls to about 0.43 eV.", "Holes: 78 mₑ along c, over 18000 along a and over 18000 along b, with a harmonic mean of 230. Their density-of-states mass, with all bands and valleys, is 24.8 mₑ. At the edge's own wavevector, the next band of its spin lies 0.03 eV lower. Among the states within 0.1 eV of the edge, that vertical distance falls to zero.", "The gap of these bands, 0.52 eV, is well under HSE06's, 1.90, so their edges may be other states than the real ones, or have other shapes.", "The conduction band may be cerium's 4f, which r²SCAN misplaces.", "The magnetic cell is twice as large as the crystal's primitive cell. That folds the bands, so the next band can be the same one, brought from another wavevector."]}, "run_times": {"this_property": ["r²SCAN+rVV10 single point with band energies, 6 runs (20 atoms, 72 k-points, spin-polarised): from 4.8 min (bands at 26 k-points) to 11 min (bands at 229 k-points) on 16 vCPUs (Intel Xeon), summing to 55 min.", "BoltzTraP2, band interpolation and Boltzmann transport (20 atoms, 8 bands, 628 irreducible k-points): 10 s on 4 vCPUs (AMD EPYC).", "Together these used 15 vCPU-hours."]}}